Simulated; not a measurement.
{"material": "amorphous SiO₂/largely crystalline HfO₂ with an oxide layer of 50% Dy and 50% Ra", "family": "dipole layers between amorphous silica and largely crystalline hafnia", "design": {"dopant": "Dy", "codopant": "Ra", "share": 50}, "added_cations_1e14_per_cm2": {"Dy": 3.63, "Ra": 3.63}, "method": "Learned potentials made this structure. NEP89 quenched the two films, and PET-MAD relaxed them, and then, with every mass set to 25 u, melted the middle of the stack at 5000 K, held it at 3200 K for 4.5 ps, cooled it to 1400 K in 9 ps and then to 100 K, and relaxed it. r²SCAN in our DFT code at 500 eV (PAW, Γ point, dipole correction) then relaxed it for up to 12 steps, towards 0.12 eV/Å. Atoms tagged 0 stayed where the potentials put them, and those tagged 2 moved as one body. The undoped stacks' and crystalline oxides' values were calculated beforehand in our DFT code, with the same PAW files. A threshold shift is the vacuum step of a blank, which is the same stack with a layer of HfO₂, less this stack's. The learned potential is poor for open 4f shells, so it melted Y in place of Dy, and only the DFT relaxation tells the two apart. There Dy is trivalent, with its 4f electrons held in the core, so their levels are left out of the gap.", "check_against_measurements": "This method missed its check: for six elements, differences between mean shifts were 0.32 V off, where 0.25 was allowed and predicting no change gives 0.44. That supports a large change's direction, and not its size. The other quantities are unchecked. Measured with Dy alone, in other stacks: about −0.25 V from a 1 nm cap, of which an unknown share reached the interface (Van Elshocht et al., Journal of Vacuum Science and Technology B 27, 209, 2009). No measured shift was compared for Ra.", "limits": "There is no silicon channel, gate metal or fixed charge, and the layer was put at the interface by hand. The potentials have no explicit long-range electrostatics. PET-MAD's energies favour large dipoles more than r²SCAN's do, so it probably exaggerates differences between layers. The slab's free faces can set its gap. The melt's height is fixed by an assumed volume for each oxide, which the added thickness mostly repeats.", "note": "This is one small glass. Its step scatters from glass to glass by 0.6 to 1.2 V, depending on the layer, so only the mean of many is a prediction. A state's shares are as our DFT code divides it among the atoms, and another division would give other shares.", "caution": "Some of these results are doubtful; see the notes after them.", "zero_of_the_shifts": "The blank only adds HfO₂ to HfO₂, which should shift nothing, yet its vacuum step lies 0.26 ± 0.05 V from that of the stack with no layer, for an unknown cause. So the zero of these shifts is unsure by about that much, and those from the blank were mostly more negative than the measured ones.", "threshold_shift_of_all_cells_V": {"mean": -0.805, "standard_error": 0.084, "cells": 126, "mean_from_the_stack_with_no_layer": -0.534}, "r2SCAN": {"vacuum_step_hafnia_less_silica_eV": 1.824, "slab_gap_eV": 2.107, "highest_filled_state_shares": {"Si": 0.0, "O": 0.95, "Hf": 0.04, "Dy": 0.0, "Ra": 0.0}, "lowest_empty_state_shares": {"Si": 0.33, "O": 0.66, "Hf": 0.0, "Dy": 0.01, "Ra": 0.0}, "threshold_shift_V": -3.677, "largest_force_left_eV_per_angstrom": 0.073, "dopants": {"Dy": {"effective_coordination_number": 4.91, "oxygen_bond_angstrom": 2.243, "share_of_its_oxygens_on_Si": 0.5, "share_of_its_oxygens_on_Hf": 0.44}, "Ra": {"effective_coordination_number": 6.71, "oxygen_bond_angstrom": 2.873, "share_of_its_oxygens_on_Si": 0.27, "share_of_its_oxygens_on_Hf": 0.73}}, "Si_O_Si_bridges": 42, "oxygens_on_one_Si": 11, "O_O_bonds": 0}, "structure_from_the_learned_potentials": {"cell_angstrom": [10.5, 10.5, 30.0], "elements": "Si Si Si O O O O O Si O O O O O O O O O Si O Si O O O Si O O O O O Si O Si O O Si Si O Si Si Si O O O Si O O O Si O O Si O Si Si O O O O O O O O Si O O O Si Si O Si Si Hf O O Hf Hf O Hf O O O O O O Hf O Hf O Hf Hf O O Hf Hf O O O O Hf O O Hf O O O O Hf Hf Hf O Hf O O O O O Hf O O O O O Hf O Hf Hf O Hf O O O Hf O Hf O O O O O Hf O O O Dy O Dy Ra Ra Ra O O O O O Dy O O O O Ra Dy", "tags": "101000110010010110110100101010110101100011110110011011010001100101011000122122212221121222221212122211121121112211112121112121221111222221211121111111111111111111", "positions_angstrom": [[5.051, 9.71, 10.798], [5.356, 6.507, 6.038], [5.545, 1.606, 9.31], [4.18, 5.397, 5.877], [1.628, 4.806, 5.805], [1.114, 8.47, 7.972], [3.525, 10.406, 10.764], [4.859, 2.594, 10.369], [8.049, 5.33, 6.25], [6.78, 2.412, 8.702], [1.025, 2.898, 16.696], [6.089, 2.103, 6.186], [2.906, 4.525, 8.101], [2.999, 1.792, 12.452], [0.042, 10.028, 6.173], [8.387, 8.695, 12.328], [4.398, 4.693, 11.69], [6.75, 5.894, 5.444], [2.433, 5.76, 9.004], [7.858, 0.596, 12.905], [1.043, 8.726, 6.38], [5.14, 8.252, 10.047], [2.514, 9.02, 5.82], [9.442, 9.755, 8.506], [0.524, 1.823, 9.678], [4.476, 9.098, 7.724], [0.838, 0.886, 11.104], [7.927, 3.803, 6.758], [10.14, 0.907, 14.769], [8.487, 1.21, 6.955], [8.74, 3.709, 10.772], [2.128, 2.264, 9.816], [0.017, 8.71, 9.13], [9.477, 3.653, 12.22], [3.513, 2.834, 6.164], [4.074, 2.324, 13.56], [0.544, 4.316, 16.106], [0.571, 7.324, 5.719], [4.574, 1.642, 6.537], [4.758, 7.742, 8.558], [5.546, 3.526, 11.494], [7.129, 3.737, 11.14], [6.015, 0.232, 9.989], [5.682, 9.534, 12.267], [0.358, 5.767, 6.158], [9.571, 2.502, 9.999], [0.718, 8.948, 10.546], [5.62, 6.753, 7.62], [9.351, 6.058, 8.684], [1.54, 5.814, 10.248], [8.97, 4.97, 9.806], [4.083, 9.208, 6.143], [1.62, 4.267, 12.411], [0.126, 4.493, 13.04], [9.804, 0.37, 7.377], [9.607, 7.408, 9.447], [4.896, 7.964, 5.419], [0.142, 5.61, 7.779], [4.504, 1.344, 8.142], [7.128, 8.995, 14.464], [2.919, 6.432, 13.09], [0.369, 1.413, 8.082], [4.37, 0.25, 5.719], [3.116, 4.886, 12.773], [9.456, 5.36, 5.423], [10.206, 6.036, 12.861], [3.315, 7.041, 8.724], [2.523, 1.192, 11.04], [7.189, 9.621, 12.955], [8.207, 6.273, 7.57], [3.06, 4.377, 6.478], [7.349, 2.369, 7.166], [6.369, 7.063, 19.234], [9.83, 5.112, 24.525], [6.334, 7.918, 24.58], [8.1, 0.093, 20.273], [1.084, 9.07, 24.149], [9.832, 10.362, 24.526], [8.081, 3.819, 24.154], [2.855, 6.448, 20.966], [1.082, 7.6, 22.759], [1.081, 5.075, 22.567], [2.831, 5.112, 24.521], [0.876, 7.274, 18.445], [10.194, 9.767, 17.267], [2.832, 1.236, 23.051], [6.301, 0.903, 16.772], [8.084, 9.069, 24.154], [6.329, 2.669, 24.581], [6.331, 1.233, 23.056], [1.082, 3.82, 24.149], [8.08, 2.348, 22.767], [4.422, 0.64, 18.731], [2.833, 6.486, 23.051], [7.927, 5.648, 16.79], [4.59, 10.325, 22.568], [4.591, 9.159, 16.421], [2.833, 7.922, 24.576], [4.588, 5.076, 22.569], [4.582, 3.819, 24.151], [10.474, 3.98, 14.552], [2.533, 4.126, 19.662], [1.031, 0.185, 20.397], [8.083, 7.599, 22.765], [2.26, 0.188, 16.179], [7.75, 5.52, 14.817], [8.081, 5.072, 22.571], [1.245, 7.476, 20.381], [9.544, 8.134, 18.261], [4.202, 0.58, 16.57], [4.585, 7.6, 22.763], [9.83, 1.233, 23.054], [8.332, 6.415, 18.751], [1.312, 1.266, 18.73], [8.948, 7.526, 16.343], [5.001, 3.178, 19.76], [8.081, 10.323, 22.571], [6.197, 2.277, 18.346], [6.332, 5.11, 24.528], [9.785, 1.151, 20.926], [6.184, 6.015, 20.893], [4.675, 6.018, 18.797], [1.08, 10.325, 22.567], [0.532, 0.926, 16.56], [9.835, 7.921, 24.577], [4.412, 10.114, 20.478], [4.586, 9.07, 24.152], [1.08, 2.348, 22.76], [3.05, 2.37, 19.086], [10.127, 6.505, 20.941], [6.273, 0.661, 20.868], [6.85, 3.894, 17.344], [6.334, 6.483, 23.055], [4.583, 2.35, 22.762], [9.831, 6.484, 23.053], [6.333, 10.36, 24.53], [2.834, 10.362, 24.52], [10.212, 9.163, 20.055], [2.83, 2.672, 24.575], [2.469, 9.203, 20.305], [4.286, 5.021, 20.44], [2.863, 1.226, 20.887], [9.832, 2.671, 24.578], [4.069, 2.616, 17.305], [1.198, 7.348, 11.974], [1.674, 5.434, 16.0], [8.808, 7.321, 14.118], [9.707, 4.147, 20.009], [7.807, 2.51, 14.748], [4.272, 5.065, 16.445], [6.361, 6.977, 17.107], [5.385, 8.604, 19.891], [9.716, 4.686, 16.971], [7.752, 9.108, 18.824], [0.39, 8.556, 13.634], [6.73, 9.106, 16.595], [7.95, 1.633, 19.021], [5.538, 2.66, 12.866], [3.57, 3.837, 13.978], [4.389, 1.322, 14.704], [2.001, 8.063, 16.016], [10.019, 10.366, 12.836]]}, "structure_after_r2SCAN": {"cell_angstrom": [10.5, 10.5, 30.0], "elements": "Si Si Si O O O O O Si O O O O O O O O O Si O Si O O O Si O O O O O Si O Si O O Si Si O Si Si Si O O O Si O O O Si O O Si O Si Si O O O O O O O O Si O O O Si Si O Si Si Hf O O Hf Hf O Hf O O O O O O Hf O Hf O Hf Hf O O Hf Hf O O O O Hf O O Hf O O O O Hf Hf Hf O Hf O O O O O Hf O O O O O Hf O Hf Hf O Hf O O O Hf O Hf O O O O O Hf O O O Dy O Dy Ra Ra Ra O O O O O Dy O O O O Ra Dy", "tags": "101000110010010110110100101010110101100011110110011011010001100101011000122122212221121222221212122211121121112211112121112121221111222221211121111111111111111111", "positions_angstrom": [[5.053, 9.71, 10.805], [5.356, 6.507, 6.038], [5.544, 1.604, 9.318], [4.18, 5.397, 5.877], [1.628, 4.806, 5.805], [1.114, 8.47, 7.972], [3.524, 10.402, 10.752], [4.85, 2.606, 10.345], [8.049, 5.33, 6.25], [6.78, 2.412, 8.702], [0.973, 2.912, 16.681], [6.089, 2.103, 6.186], [2.906, 4.525, 8.101], [3.011, 1.802, 12.435], [0.042, 10.028, 6.173], [8.377, 8.744, 12.35], [4.362, 4.723, 11.605], [6.75, 5.894, 5.444], [2.469, 5.743, 9.059], [7.805, 0.631, 12.94], [1.043, 8.726, 6.38], [5.158, 8.254, 10.033], [2.514, 9.02, 5.82], [9.442, 9.755, 8.506], [0.512, 1.812, 9.694], [4.476, 9.098, 7.724], [0.822, 0.895, 11.122], [7.927, 3.803, 6.758], [10.014, 0.945, 14.865], [8.487, 1.21, 6.955], [8.723, 3.716, 10.755], [2.122, 2.237, 9.801], [0.017, 8.71, 9.13], [9.46, 3.677, 12.182], [3.513, 2.834, 6.164], [4.085, 2.374, 13.539], [0.47, 4.313, 16.074], [0.571, 7.324, 5.719], [4.574, 1.642, 6.537], [4.758, 7.742, 8.558], [5.53, 3.568, 11.459], [7.102, 3.784, 11.058], [6.011, 0.223, 9.968], [5.669, 9.541, 12.267], [0.358, 5.767, 6.158], [9.561, 2.511, 9.968], [0.755, 8.951, 10.509], [5.62, 6.753, 7.62], [9.351, 6.058, 8.684], [1.52, 5.824, 10.248], [8.966, 4.964, 9.774], [4.083, 9.208, 6.143], [1.587, 4.292, 12.396], [0.091, 4.517, 13.039], [9.804, 0.37, 7.377], [9.594, 7.416, 9.427], [4.896, 7.964, 5.419], [0.142, 5.61, 7.779], [4.504, 1.344, 8.142], [7.095, 9.006, 14.48], [2.924, 6.473, 13.005], [0.369, 1.413, 8.082], [4.37, 0.25, 5.719], [3.086, 4.921, 12.723], [9.456, 5.36, 5.423], [10.178, 6.062, 12.862], [3.315, 7.041, 8.724], [2.515, 1.184, 11.048], [7.172, 9.645, 12.984], [8.207, 6.273, 7.57], [3.06, 4.377, 6.478], [7.349, 2.369, 7.166], [6.234, 7.018, 19.232], [9.705, 5.046, 24.533], [6.208, 7.853, 24.588], [7.985, 0.11, 20.282], [0.959, 9.004, 24.158], [9.707, 10.296, 24.534], [7.956, 3.753, 24.162], [2.735, 6.399, 20.97], [0.957, 7.534, 22.767], [0.955, 5.01, 22.575], [2.706, 5.046, 24.529], [0.759, 7.218, 18.492], [10.227, 9.713, 17.278], [2.707, 1.17, 23.059], [6.253, 0.92, 16.788], [7.959, 9.003, 24.162], [6.204, 2.603, 24.589], [6.206, 1.167, 23.064], [0.956, 3.754, 24.157], [7.954, 2.282, 22.776], [4.303, 0.613, 18.709], [2.708, 6.42, 23.059], [7.85, 5.67, 16.791], [4.465, 10.259, 22.576], [4.545, 9.202, 16.395], [2.708, 7.856, 24.584], [4.462, 5.01, 22.577], [4.457, 3.754, 24.159], [10.413, 3.94, 14.515], [2.41, 4.067, 19.716], [0.934, 0.157, 20.412], [7.958, 7.533, 22.773], [2.215, 0.242, 16.105], [7.704, 5.563, 14.796], [7.956, 5.007, 22.579], [1.123, 7.445, 20.425], [9.458, 8.123, 18.306], [4.153, 0.608, 16.549], [4.46, 7.534, 22.771], [9.705, 1.168, 23.062], [8.223, 6.413, 18.739], [1.213, 1.244, 18.726], [8.861, 7.56, 16.356], [4.902, 3.149, 19.77], [7.956, 10.258, 22.579], [6.101, 2.326, 18.32], [6.206, 5.044, 24.536], [9.69, 1.124, 20.933], [6.035, 6.024, 20.916], [4.587, 5.94, 18.804], [0.955, 10.259, 22.575], [0.517, 0.928, 16.631], [9.71, 7.855, 24.585], [4.304, 10.088, 20.471], [4.461, 9.004, 24.16], [0.955, 2.283, 22.768], [2.973, 2.354, 19.081], [9.993, 6.493, 20.954], [6.152, 0.609, 20.883], [6.756, 3.911, 17.281], [6.208, 6.417, 23.063], [4.458, 2.284, 22.77], [9.706, 6.419, 23.061], [6.207, 10.294, 24.538], [2.708, 10.296, 24.528], [10.119, 9.138, 20.071], [2.705, 2.606, 24.583], [2.363, 9.174, 20.336], [4.166, 4.981, 20.46], [2.756, 1.198, 20.88], [9.707, 2.605, 24.586], [4.01, 2.625, 17.308], [1.158, 7.418, 12.057], [1.568, 5.45, 15.9], [8.766, 7.355, 14.164], [9.7, 4.088, 20.07], [7.764, 2.575, 14.845], [4.203, 5.119, 16.419], [6.262, 6.976, 17.09], [5.255, 8.598, 19.785], [9.624, 4.674, 16.906], [7.684, 9.16, 18.807], [0.356, 8.615, 13.654], [6.664, 9.119, 16.629], [7.828, 1.688, 19.075], [5.539, 2.716, 12.826], [3.573, 3.89, 13.923], [4.417, 1.396, 14.69], [1.884, 8.082, 16.129], [9.963, 10.458, 12.979]]}, "notes_on_the_results": {"known_limit": "Where our DFT code holds a lanthanide's 4f shell in the core, it uses pslibrary's PAW files with an added f projector. That projector was set by agreement with VASP, so a repeat in VASP isn't wholly independent. "}, "run_times": ["melt and quench of 2 cells with the learned potential PET-MAD, 64 runs (162 atoms): 3,016 to 5,166 s each on 4 vCPUs (AMD EPYC, Intel Xeon).", "r²SCAN relaxation in our DFT code, 126 runs (162 atoms): 286 to 3,027 s each on 16 vCPUs (AMD EPYC, Intel Xeon).", "HSE06 single point in our DFT code, 4 runs (162 atoms): 567 to 840 s each on 16 vCPUs (AMD EPYC)."]}